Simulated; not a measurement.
{"formula": "YScIn2O6", "space_group": "R3", "property": "band gap under pressure", "method": {"name": "r²SCAN, from cells of slightly less and more volume with the shape and atoms relaxed, at 0 K", "program": "dft", "known_error": "In our tests of r²SCAN on nine mostly stiff crystals without moments, the gap's dE/d ln V was on average 1.0 eV from the measured one and its dE/dP 7 meV per GPa, though a soft crystal's error per GPa can be many times that."}, "notes": ["The remaining notes are on the crystal's structure and ground state.", "The gap in r²SCAN is typically 20 to 30% too narrow, by our tests."], "structure": {"cell": {"a": 5.528, "c": 14.673}, "sites": [["Y", "3a", 0, 0, 0], ["Sc", "3a", 0, 0, 0.493], ["In", "3a", 0, 0, 0.281], ["In", "3a", 0, 0, 0.7845], ["O", "9b", 0.0136, 0.7191, 0.391], ["O", "9b", 0.0309, 0.3575, 0.5541]], "relaxed_in": "r²SCAN", "starting_structure": "a calculated one from the Alexandria database"}, "values": {"gap_slope_with_pressure_meV_per_GPa": 38.7, "gap_slope_with_log_volume_eV": -6.45, "least_direct_gap_slope_with_log_volume_eV": -6.58, "hydrostatic_bulk_modulus_GPa": 167}, "ground_state": {"method": "r²SCAN", "program": "dft", "energy_above_hull_meV_per_atom": 58, "band_gap_eV": 3.38, "magnetic_order": "none"}, "notes_on_the_results": {"notes": ["With 2% less and more volume (steps of 0.02 in ln V), and the shape and atoms relaxed, the pressure changes by +3.46 and −3.20 GPa, which is a bulk modulus of 167 GPa. Each 1% of volume changes a by 0.25% and c by 0.50%.", "The r²SCAN gap changes by +128 meV when squeezed and by −130 meV when stretched, so dE/d ln V is −6.45 eV and dE/dP is 38.7 meV per GPa.", "The least direct gap changes by +129 meV when squeezed and by −134 meV when stretched, so its dE/d ln V is −6.58 eV and its dE/dP is 39.5 meV per GPa."]}, "run_times": {"this_property": ["r²SCAN relaxation in a fixed cell, 5 runs (10 atoms, 7×7×7 k-mesh): from 8 s (1 step) to 21 s (5 steps) on 16 vCPUs (Intel Xeon), summing to 72 s.", "r²SCAN single point with band energies, 3 runs (10 atoms, 4×4×4 k-mesh, bands at 54 k-points): 13 s each on 4 vCPUs (Intel Xeon), summing to 39 s.", "Together these used 22 vCPU-minutes."]}}